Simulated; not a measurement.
{"material": "amorphous Hf₅₂Al₃₈Lu₁₀ oxide", "family": "amorphous high-κ oxides", "design": {"base": "Hf", "second": "Al", "second_percent": 38, "third": "Lu", "third_percent": 10, "fourth": null, "fourth_percent": 0, "nitrogen": 0}, "nominal_atomic_percent": {"Al": 13.77, "Hf": 18.84, "Lu": 3.62, "O": 63.77}, "method": "One cell of this glass, which learned potentials quenched from the melt and DFT then relaxed. One cell's values scatter about the glass's. Springs kept the hot anions from pairing. So fast a quench leaves more disorder than a real glass has, and the composition may really crystallise or unmix. VASP then calculated the cells in r²SCAN+rVV10 at one k-point, without spin. A cell counts as relaxed if no force is over 0.15 eV/Å. A learned potential proposes how the ions follow a strain or a field, and directions in which it slides are pinned. That can leave one cell's modulus a fifth too high. The moduli are Voigt's averages, an upper bound. Neighbours are counted within 1.32 times the cation's usual distance to its three nearest anions, and their means are over the cations. The mean bond length averages each kind of bond's median. The formation energy is from the elements' crystals and molecules, whose runs had their own cutoff and k-meshes, with no correction. The electrons' responses are plain r²SCAN's. The spectrum is of independent electrons on a finer mesh, with the empty bands raised by HSE06's shift. Tauc's line is fitted where α is 30,000 to 200,000 per cm, and no gap is given where it ends well below the cells' lowest transitions. The index is at 633 nm, from ε∞ in a finite field, with that spectrum's dispersion.", "check_against_measurements": {"summary": "Against measurements on dense films and bulk glasses of oxides and oxynitrides, this method's mean error, and its root-mean-square error in a change, were: density 1% low and 5% (45 cases); Young's modulus 18% low and 21% (29 cases); index 1% high and 3% (34 cases); dielectric constant κ 3% low and 37% (76 cases); Tauc gap 13% low and 23% (31 cases, and 1 with no value). Over amorphous materials of all sorts, they were 1% high and 2% for 50 bond lengths, and 1% high and 13% for 53 coordination numbers. No formation energy or thermal conductivity was compared.", "properties": {"density": {"bar": "met", "least_change_taken_as_resolved": "12%"}, "Young's modulus": {"bar": "missed, with an error in a change of 21% (23% among films), against a bar of 11% and 64% for predicting no change", "least_change_taken_as_resolved": "26%"}, "refractive index": {"bar": "missed, with an error in a change of 4.1% among films, against a bar of 3.5% and 19% for predicting no change", "least_change_taken_as_resolved": "7%"}, "dielectric constant κ": {"bar": "missed, with an error in a change of 37% (45% among films), against a bar of 15% and 90% for predicting no change", "least_change_taken_as_resolved": "57%"}, "Tauc gap": {"bar": "missed, with an error in a change of 23%, against a bar of 9% and 39% for predicting no change", "least_change_taken_as_resolved": "26%"}, "mean bond length": {"bar": "missed, with an error in a change of 2.7% among films, against a bar of 2% and 22% for predicting no change", "least_change_taken_as_resolved": "4%"}, "mean coordination number": {"bar": "missed, with an error in a change of 13% (15% among films), against a bar of 10% and 69% for predicting no change", "least_change_taken_as_resolved": "17%"}}}, "atoms_in_the_cell": {"Al": 14, "Hf": 19, "Lu": 4, "O": 65}, "density_g_per_cm3": 7.657, "youngs_modulus_gpa": 154.358, "mean_coordination": 5.946, "mean_bond_length_angstrom": 2.05, "formation_energy_ev_per_atom": -3.559, "static_dielectric_constant": 14.844, "refractive_index": 1.96, "tauc_gap_ev": 5.551, "bulk_modulus_gpa": 129.416, "shear_modulus_gpa": 59.313, "electronic_dielectric_constant": 3.748, "hse06_gap_between_levels_at_gamma_ev": 5.275, "failures": [], "structure_from_the_learned_potential": {"cubic_cell_side_angstrom": 10.691, "positions_angstrom": {"Al": [[2.598, 7.822, 2.537], [9.985, 8.977, 8.032], [1.521, 4.131, 2.01], [10.518, 6.423, 0.053], [4.677, 1.824, 1.908], [8.208, 0.198, 8.463], [1.913, 1.004, 1.255], [6.825, 9.37, 10.474], [8.57, 4.678, 1.269], [10.413, 0.912, 6.153], [9.477, 9.349, 0.589], [8.141, 8.668, 2.904], [1.676, 5.609, 4.671], [1.474, 9.177, 10.273]], "Hf": [[0.13, 8.427, 4.757], [5.026, 5.043, 1.785], [2.801, 8.775, 7.59], [6.133, 8.591, 7.114], [10.426, 1.874, 10.248], [5.472, 0.873, 6.445], [4.948, 7.437, 4.207], [9.717, 3.962, 4.332], [9.877, 0.455, 2.893], [3.736, 5.822, 6.973], [8.366, 6.571, 5.915], [6.057, 10.618, 3.502], [4.295, 7.788, 10.622], [2.667, 2.681, 6.93], [7.257, 2.312, 0.164], [5.322, 3.63, 8.442], [8.35, 3.421, 7.423], [4.543, 0.431, 9.721], [0.416, 5.832, 7.309]], "Lu": [[2.655, 0.059, 4.491], [7.189, 6.225, 9.312], [5.823, 3.707, 4.688], [1.942, 4.294, 10.044]], "O": [[5.166, 9.592, 0.423], [4.057, 6.891, 2.104], [3.511, 1.275, 0.637], [1.376, 1.389, 6.185], [9.74, 10.622, 7.432], [6.771, 0.348, 9.731], [4.201, 0.581, 3.036], [1.313, 7.16, 3.622], [0.954, 8.915, 8.568], [9.6, 2.311, 3.335], [5.797, 5.609, 3.551], [7.871, 7.569, 7.628], [1.155, 4.196, 3.697], [3.459, 7.228, 8.895], [9.111, 5.283, 7.627], [10.501, 5.739, 5.279], [0.984, 2.723, 8.909], [8.998, 5.004, 2.899], [5.641, 5.595, 7.856], [6.335, 8.536, 3.146], [4.759, 3.288, 2.841], [6.127, 8.222, 9.279], [6.543, 2.573, 7.127], [1.74, 4.5, 6.414], [8.856, 9.469, 9.433], [4.154, 1.793, 8.127], [7.256, 3.968, 9.177], [8.049, 10.425, 3.35], [4.621, 10.026, 7.741], [1.966, 6.942, 6.899], [2.436, 8.361, 0.873], [9.597, 2.502, 6.142], [5.348, 2.547, 10.207], [7.916, 4.481, 5.496], [3.05, 9.756, 9.545], [9.189, 3.201, 0.448], [8.809, 6.015, 0.123], [1.338, 0.481, 2.797], [6.333, 1.576, 4.702], [8.874, 7.804, 4.353], [9.969, 9.06, 2.429], [10.359, 10.435, 4.788], [3.35, 4.332, 8.535], [8.759, 1.846, 8.948], [10.686, 8.164, 0.077], [5.458, 9.834, 5.293], [3.429, 5.933, 4.852], [3.098, 4.423, 1.212], [7.132, 10.397, 7.167], [9.286, 0.508, 0.83], [6.359, 1.282, 1.675], [0.646, 5.291, 1.07], [0.645, 5.835, 9.274], [4.327, 7.764, 6.448], [3.75, 1.511, 5.612], [3.436, 8.798, 3.713], [0.953, 0.17, 0.017], [4.396, 3.892, 6.33], [6.536, 7.234, 5.546], [7.872, 8.722, 1.037], [1.141, 2.628, 1.03], [1.758, 9.265, 5.847], [5.474, 6.123, 0.062], [10.145, 7.77, 6.68], [6.892, 4.076, 1.229]]}}, "structure_relaxed_by_dft": {"cubic_cell_side_angstrom": 10.611, "positions_angstrom": {"Al": [[2.616, 7.725, 2.407], [9.631, 8.786, 7.853], [1.525, 4.012, 2.133], [10.456, 6.309, 0.151], [4.66, 1.888, 1.635], [8.133, 0.271, 8.396], [1.857, 0.824, 1.281], [6.797, 9.343, 10.32], [8.616, 4.614, 1.392], [10.329, 0.905, 6.157], [9.428, 9.354, 0.583], [8.006, 8.617, 2.831], [1.725, 5.687, 4.772], [1.353, 8.94, 10.064]], "Hf": [[0.086, 8.476, 4.473], [5.077, 4.933, 1.753], [2.716, 8.707, 7.347], [6.11, 8.57, 7.046], [10.376, 1.804, 10.184], [5.443, 0.935, 6.414], [4.931, 7.377, 4.176], [9.73, 3.94, 4.416], [9.724, 0.532, 2.899], [3.744, 5.759, 6.995], [8.372, 6.553, 5.79], [5.95, 0.008, 3.425], [4.321, 7.56, 10.461], [2.581, 2.678, 7.022], [7.291, 2.282, 0.22], [5.303, 3.631, 8.544], [8.286, 3.482, 7.399], [4.352, 0.308, 9.562], [0.441, 6.11, 7.378]], "Lu": [[2.725, 0.123, 4.429], [7.296, 6.18, 9.212], [5.684, 3.743, 4.705], [1.946, 4.154, 10.073]], "O": [[5.049, 9.434, 0.264], [4.078, 6.8, 1.959], [3.374, 1.146, 0.516], [1.341, 1.462, 6.088], [9.711, 10.525, 7.461], [6.641, 0.424, 9.589], [4.11, 0.686, 2.87], [1.351, 7.1, 3.545], [0.733, 8.333, 8.392], [9.711, 2.411, 3.228], [5.835, 5.602, 3.489], [8.032, 7.734, 7.552], [1.239, 4.18, 3.835], [3.37, 7.159, 8.731], [9.046, 5.387, 7.656], [10.462, 5.646, 5.369], [1.166, 2.508, 8.863], [8.983, 5.022, 3.021], [5.728, 5.551, 7.739], [6.228, 8.521, 3.089], [4.808, 3.221, 2.804], [6.117, 8.099, 9.158], [6.516, 2.588, 7.152], [1.746, 4.549, 6.686], [8.691, 9.458, 9.411], [4.186, 1.817, 8.166], [7.246, 3.92, 9.213], [7.941, 10.363, 3.331], [4.564, 9.922, 7.671], [1.999, 6.912, 6.447], [2.439, 8.21, 0.703], [9.487, 2.483, 6.138], [5.246, 2.675, 10.457], [7.869, 4.485, 5.523], [2.691, 9.79, 9.184], [9.222, 3.198, 0.452], [8.748, 5.946, 0.229], [1.268, 0.324, 2.824], [6.285, 1.621, 4.681], [8.801, 7.683, 4.158], [9.91, 9.059, 2.427], [10.125, 10.426, 4.782], [3.435, 4.41, 8.685], [8.741, 1.876, 8.888], [10.535, 8.044, 0.128], [5.32, 9.836, 5.235], [3.544, 5.757, 4.812], [3.089, 4.307, 1.306], [7.104, 10.356, 7.075], [9.075, 0.607, 0.831], [6.327, 1.182, 1.637], [0.633, 5.168, 1.184], [0.659, 5.683, 9.304], [4.323, 7.713, 6.371], [3.724, 1.578, 5.636], [3.434, 8.711, 3.6], [0.761, 10.578, 0.097], [4.335, 3.84, 6.461], [6.549, 7.272, 5.509], [7.797, 8.707, 1.017], [1.138, 2.489, 1.099], [1.703, 9.318, 5.726], [5.49, 5.91, 10.556], [10.071, 7.814, 6.35], [6.968, 3.983, 1.357]]}}, "run_times": ["melt and quench on the learned potential PET-MAD-S 1.6 (with VASP's single points, to correct its pressure), 6 runs (97 to 102 atoms): 8,352 to 9,104 s each on 4 vCPUs (AMD EPYC).", "r²SCAN+rVV10 relaxation in VASP, 6 runs (97 to 102 atoms): 566 to 1,826 s each on 16 vCPUs (AMD EPYC, Intel Xeon).", "r²SCAN response to a field in VASP, 4 runs (97 to 102 atoms): 1,646 to 2,891 s each on 16 vCPUs (AMD EPYC).", "r²SCAN+rVV10 force constants in VASP, 4 runs (97 to 102 atoms): 819 to 982 s each on 16 vCPUs (AMD EPYC, Intel Xeon).", "r²SCAN+rVV10 elastic constants in VASP, 6 runs (97 to 102 atoms): 1,143 to 2,113 s each on 16 vCPUs (AMD EPYC).", "HSE06 levels in VASP, 4 runs (97 to 102 atoms): 305 to 455 s each on 16 vCPUs (AMD EPYC).", "r²SCAN optical spectrum in VASP, 4 runs (97 to 102 atoms): 741 to 1,181 s each on 16 vCPUs (AMD EPYC, Intel Xeon)."]}